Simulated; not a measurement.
{"formula": "Mg2ZnTeO6", "space_group": "R3", "property": "lattice thermal conductivity", "of": {"temperature_K": 600}, "method": {"name": "the phonons' Boltzmann equation with three-phonon, four-phonon and isotope scattering, and wave-like tunnelling between branches, on forces from r²SCAN", "program": "The DFT code, phono3py 4.13 and FourPhonon 1.3, with our own scripts for the force constants", "known_error": "In our test of r²SCAN near 300 K on 44 crystals that are bonded in three dimensions, it lay typically 13% above single crystals' measured values and 50% above polycrystals', and one in ten was off by a factor of 2."}, "notes": ["Mg and Zn are ordered here on sites with like surroundings, over which a real sample may mix them at random. The conductivity is the ordered model's. Scattering by disorder is left out, so the disordered alloy's may be several times lower, above all where it mixes unlike masses.", "The conductivity is a mean over directions, for the perfect lattice as it is at 0 K, whether or not that survives to this temperature.", "The force constants were fitted to the forces in 142 randomly displaced supercells, with Born charges found by perturbation theory with r²SCAN.", "The strongest bonds set the cubic forces' share, which says little of a loosely held atom.", "The carriers' medians are weighted by the heat that each mode carries, and that of the free path needn't be the product of the other two. These medians follow whichever modes still carry the heat, so more scattering can raise them.", "Branches are counted from the lowest at each wavevector.", "The phonons' mesh has 1,089 wavevectors, and a listed mode's share of the heat is that of all its equivalent wavevectors together. The modes nearest Γ also stand for the longer waves that the mesh misses, so their shares, and those of the lowest frequencies, depend on the mesh. The four-phonon rates are sampled at random, so the lifetime and share of a mode that is scattered mostly that way can be far off.", "Tunnelling between branches is in the conductivity, and is left out of the shares of the heat and of the medians.", "An element's sites are numbered in the order in which the structure lists them.", "Wavevectors q are in the reciprocal axes of the conventional cell.", "The values leave out spin–orbit coupling.", "The remaining notes are on the crystal's structure and ground state.", "The gap in r²SCAN is typically 20 to 30% too narrow, by our tests."], "structure": {"cell": {"a": 5.161, "c": 13.894}, "sites": [["Mg", "3a", 0, 0, 0], ["Mg", "3a", 0, 0, 0.49], ["Zn", "3a", 0, 0, 0.2162], ["Te", "3a", 0, 0, 0.6953], ["O", "9b", 0.001, 0.7099, 0.6043], ["O", "9b", 0.0299, 0.3351, 0.7639]], "relaxed_in": "r²SCAN", "starting_structure": "a calculated one from the Alexandria database"}, "values": {"conductivity_W_per_m_K": 3.4, "conductivity_by_axis_W_per_m_K": {"a": 3.5, "b": 3.5, "c": 3.2}, "isotopically_pure_conductivity_W_per_m_K": 3.4, "conductivity_in_100_nm_grains_W_per_m_K": 2.6, "conductivity_by_axis_within_one_100_nm_grain_W_per_m_K": {"a": 2.7, "b": 2.7, "c": 2.4}, "frequency_below_which_heat_is_carried_in_100_nm_grains_cm-1": {"50%": 77, "90%": 233}, "percent_of_heat_by_the_lowest_three_branches_in_100_nm_grains": 83, "lattice_thermal_diffusivity_mm2_per_s": 0.96, "isochoric_heat_capacity_MJ_per_m3_K": 3.56, "heat_carriers": {"median_free_path_nm": 23, "median_speed_km_per_s": 3.7, "median_lifetime_ps": 5.5, "percent_of_heat_capacity_that_carries_half_the_heat": 0.4}, "frequency_below_which_heat_is_carried_cm-1": {"50%": 64, "90%": 153}, "percent_of_heat_by_frequency_cm-1": {"0 to 50": 35, "50 to 100": 44, "100 to 150": 11, "150 to 200": 3, "200 to 250": 1, "250 to 300": 1, "300 to 350": 1, "over 350": 5}, "percent_of_heat_by_branch": {"1": 19, "2": 42, "3": 26, "4": 2, "5": 1, "6": 1, "7 to 30": 8}, "modes_that_carry_the_most_heat": [{"branch": 3, "at": "q = (1/11, 0, 0)", "equivalent_wavevectors": 6, "frequency_cm-1": 48, "speed_km_per_s": 7.0, "lifetime_ps": 16, "percent_of_heat": 9.2}, {"branch": 2, "at": "q = (1/11, 0, 0)", "equivalent_wavevectors": 6, "frequency_cm-1": 26, "speed_km_per_s": 4.0, "lifetime_ps": 37, "percent_of_heat": 7.2}, {"branch": 2, "at": "q = (1/11, 0, 1/3)", "equivalent_wavevectors": 6, "frequency_cm-1": 43, "speed_km_per_s": 4.0, "lifetime_ps": 25, "percent_of_heat": 4.9}, {"branch": 3, "at": "q = (0, 0, 1/3)", "equivalent_wavevectors": 2, "frequency_cm-1": 54, "speed_km_per_s": 6.6, "lifetime_ps": 16, "percent_of_heat": 3.7}, {"branch": 2, "at": "q = (0, 1/11, 1/3)", "equivalent_wavevectors": 6, "frequency_cm-1": 42, "speed_km_per_s": 4.1, "lifetime_ps": 18, "percent_of_heat": 3.6}, {"branch": 3, "at": "q = (1/11, 0, 1/3)", "equivalent_wavevectors": 6, "frequency_cm-1": 69, "speed_km_per_s": 6.2, "lifetime_ps": 5.7, "percent_of_heat": 2.7}, {"branch": 1, "at": "q = (0, 1/11, 1/3)", "equivalent_wavevectors": 6, "frequency_cm-1": 40, "speed_km_per_s": 4.3, "lifetime_ps": 9.6, "percent_of_heat": 2.2}, {"branch": 2, "at": "q = (1/11, 1/11, 0)", "equivalent_wavevectors": 6, "frequency_cm-1": 48, "speed_km_per_s": 4.0, "lifetime_ps": 14, "percent_of_heat": 2.1}], "heat_capacity_weighted_anharmonic_linewidth_percent_of_frequency": 3.5, "cubic_forces_at_classical_thermal_displacements_percent_of_harmonic": 19, "four_phonon_percent_of_heat_carrying_phonons_scattering": 17, "tunnelling_percent_of_conductivity": 14}, "ground_state": {"method": "r²SCAN", "program": "dft", "energy_above_hull_meV_per_atom": 25, "magnetic_order": "none"}, "notes_on_the_results": {"notes": ["The conductivity would be 19% higher without four-phonon scattering, and 1% lower in the relaxation-time approximation.", "Our own correction for the longest sound waves, which phono3py's mesh samples poorly, gives 14% of the conductivity.", "The grains' walls are taken to scatter every phonon. The conductivity in grains includes 0.49 W/(m K) of tunnelling, which was calculated again with the walls' scattering added to the modes' widths. The values by axis within one grain include tunnelling.", "Tunnelling isn't calculated again for the mean values without four-phonon scattering and with one isotope of each element, but is held at 0.48 W/(m K).", "By the fitted force constants, the lowest optical mode at Γ is 119 cm⁻¹, moving the atoms mostly along c, with 74% of its kinetic energy on Zn and 14% on O; and the lowest mode of the waves that double the cell, at q = (0, 0, 3/2), is 89 cm⁻¹, moving the atoms mostly perpendicular to c, with 45% of its kinetic energy on Te, 27% on O (13% on O1 and 13% on O2) and 18% on Zn. A mode can be low because its atoms are heavy, so these shares needn't show which atom is held most loosely.", "A separate calculation of its harmonic spectrum, by frozen waves, found no imaginary mode at its own wavevectors."]}, "run_times": {"this_property": ["Drawing of randomly displaced supercells: 2 s on 4 vCPUs (AMD EPYC).", "r²SCAN single point, 144 runs: from 5 s (30 atoms, 12 k-points) to 15 s (40 atoms, 12 k-points) on 4 vCPUs (AMD EPYC), summing to 25 min.", "r²SCAN single point, 2 runs (50 atoms, 12 k-points): 9 to 10 s each on 16 vCPUs (Intel Xeon).", "r²SCAN DFPT permittivity and Born charges with their ground state (10 atoms, 98 k-points, further k-points of its own for the field's response): 9 s on 16 vCPUs (Intel Xeon).", "phono3py and FourPhonon, phonon Boltzmann transport with three-phonon scattering and randomly sampled four-phonon processes, after a fit of force constants to given forces (10 atoms, 1,089 three-phonon q-points): 4.7 min on 16 vCPUs (AMD EPYC).", "Together these used 3.0 vCPU-hours."]}}